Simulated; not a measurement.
{"material": "amorphous Si₅₇Al₃₈B₅ oxide", "family": "silicate glasses and oxynitrides", "design": {"base": "Si", "second": "Al", "second_percent": 38, "third": "B", "third_percent": 5, "fourth": null, "fourth_percent": 0, "nitrogen": 0}, "nominal_atomic_percent": {"Al": 13.64, "B": 1.8, "O": 64.09, "Si": 20.47}, "method": "One cell of this glass, which learned potentials quenched from the melt and DFT then relaxed. One cell's values scatter about the glass's. Springs kept the hot anions from pairing. So fast a quench leaves more disorder than a real glass has, and the composition may really crystallise or unmix. VASP then calculated the cells in r²SCAN+rVV10 at one k-point, without spin. A learned potential proposes how the ions follow a strain or a field, and directions in which it slides are pinned. That can leave one cell's modulus a fifth too high. The moduli are Voigt's averages, an upper bound. Neighbours are counted within 1.32 times the cation's usual distance to its three nearest anions, and their means are over the cations. The mean bond length averages each kind of bond's median. The formation energy is from the elements' crystals and molecules, with no correction. The electrons' responses are plain r²SCAN's. The spectrum is of independent electrons on a finer mesh, with the empty bands raised by HSE06's shift. Tauc's line is fitted where α is 30,000 to 200,000 per cm, and no gap is given where it ends well below the cells' lowest transitions. The index is at 633 nm, from ε∞ in a finite field, with that spectrum's dispersion.", "check_against_measurements": {"summary": "Against measurements on dense films and bulk glasses of oxides and oxynitrides, this method's mean error, and its root-mean-square error in a change, were: density 1% low and 5% (45 cases); Young's modulus 18% low and 21% (29 cases); index 1% high and 3% (34 cases); dielectric constant κ 3% low and 37% (76 cases); Tauc gap 13% low and 23% (31 cases, and 1 with no value). Over amorphous materials of all sorts, they were 1% high and 2% for 50 bond lengths, and 1% high and 13% for 53 coordination numbers. No formation energy or thermal conductivity was compared.", "properties": {"density": {"bar": "met", "least_change_taken_as_resolved": "12%"}, "Young's modulus": {"bar": "missed, with an error in a change of 21% (23% among films), against a bar of 11% and 64% for predicting no change", "least_change_taken_as_resolved": "26%"}, "refractive index": {"bar": "missed, with an error in a change of 4.1% among films, against a bar of 3.5% and 19% for predicting no change", "least_change_taken_as_resolved": "7%"}, "dielectric constant κ": {"bar": "missed, with an error in a change of 37% (45% among films), against a bar of 15% and 90% for predicting no change", "least_change_taken_as_resolved": "57%"}, "Tauc gap": {"bar": "missed, with an error in a change of 23%, against a bar of 9% and 39% for predicting no change", "least_change_taken_as_resolved": "26%"}, "mean bond length": {"bar": "missed, with an error in a change of 2.7% among films, against a bar of 2% and 22% for predicting no change", "least_change_taken_as_resolved": "4%"}, "mean coordination number": {"bar": "missed, with an error in a change of 13% (15% among films), against a bar of 10% and 69% for predicting no change", "least_change_taken_as_resolved": "17%"}}}, "atoms_in_the_cell": {"Al": 14, "B": 2, "O": 66, "Si": 21}, "density_g_per_cm3": 2.323, "youngs_modulus_gpa": 72.118, "mean_coordination": 4.027, "mean_bond_length_angstrom": 1.67, "formation_energy_ev_per_atom": -2.999, "static_dielectric_constant": 4.448, "refractive_index": 1.499, "tauc_gap_ev": 6.506, "bulk_modulus_gpa": 48.195, "shear_modulus_gpa": 28.833, "electronic_dielectric_constant": 2.22, "hse06_gap_between_levels_at_gamma_ev": 6.067, "failures": [], "structure_from_the_learned_potential": {"cubic_cell_side_angstrom": 11.448, "positions_angstrom": {"Al": [[0.464, 6.958, 5.961], [1.465, 9.413, 6.453], [5.511, 0.057, 2.77], [8.178, 2.75, 7.569], [4.749, 2.11, 1.228], [7.862, 0.742, 5.043], [3.932, 7.444, 10.639], [9.626, 9.269, 6.142], [5.548, 10.4, 11.278], [11.173, 6.062, 8.98], [4.13, 6.22, 1.999], [1.225, 4.293, 7.527], [1.535, 1.89, 2.449], [3.337, 3.465, 6.358]], "B": [[2.987, 3.747, 2.579], [5.136, 8.325, 6.703]], "O": [[7.947, 3.943, 6.352], [3.892, 4.677, 2.704], [9.717, 5.369, 9.573], [4.254, 10.622, 3.489], [4.558, 7.083, 6.672], [8.852, 7.746, 5.916], [5.651, 7.039, 2.062], [10.904, 3.49, 4.098], [7.097, 11.103, 3.412], [2.685, 7.096, 2.359], [4.88, 3.503, 7.15], [6.198, 1.31, 5.231], [0.456, 7.383, 9.784], [1.974, 0.599, 3.425], [9.519, 9.868, 11.007], [0.262, 1.79, 1.368], [8.921, 10.442, 4.893], [0.446, 8.178, 0.969], [0.447, 4.289, 9.119], [8.316, 1.037, 6.841], [5.403, 3.482, 0.434], [2.343, 2.651, 7.68], [0.623, 5.945, 4.539], [6.326, 8.527, 6.108], [3.812, 2.691, 4.863], [9.437, 2.978, 1.932], [7.123, 10.391, 0.492], [2.006, 7.672, 6.746], [6.494, 10.904, 7.711], [1.463, 3.802, 5.783], [10.885, 0.227, 9.497], [5.372, 8.368, 11.277], [4.999, 0.301, 0.972], [3.393, 7.198, 9.045], [2.089, 9.678, 2.396], [4.471, 9.334, 7.368], [8.543, 4.498, 3.852], [2.566, 8.248, 0.007], [9.066, 9.796, 2.197], [9.098, 10.063, 7.57], [3.901, 0.417, 7.674], [7.919, 7.963, 0.703], [8.88, 1.835, 4.216], [9.491, 0.918, 0.237], [10.439, 3.233, 11.012], [1.704, 3.684, 3.167], [6.612, 5.901, 11.348], [5.369, 1.843, 2.89], [6.851, 2.686, 8.689], [1.142, 10.424, 7.793], [2.787, 5.214, 7.326], [0.1, 5.853, 7.264], [6.096, 3.86, 4.409], [6.931, 6.139, 5.103], [2.223, 9.98, 5.051], [7.494, 8.445, 3.813], [11.31, 8.665, 5.98], [9.676, 2.904, 8.442], [4.103, 5.883, 0.137], [5.249, 4.663, 9.503], [8.29, 0.222, 9.448], [3.073, 2.617, 1.735], [4.279, 2.268, 9.448], [2.012, 0.78, 9.523], [4.853, 10.551, 9.732], [1.016, 9.926, 10.383]], "Si": [[2.654, 10.607, 3.652], [10.295, 3.85, 9.553], [8.442, 9.504, 0.719], [7.399, 4.596, 5.008], [9.401, 3.17, 3.536], [6.452, 7.313, 0.693], [10.28, 2.22, 0.794], [8.165, 9.878, 3.531], [9.571, 11.401, 10.397], [0.936, 8.421, 10.865], [4.953, 10.704, 8.128], [1.941, 8.294, 1.656], [5.361, 2.444, 4.478], [3.113, 1.521, 8.596], [7.406, 7.646, 5.247], [5.371, 3.26, 8.648], [0.756, 4.35, 4.427], [0.908, 11.065, 9.234], [8.065, 11.234, 7.906], [3.205, 6.781, 7.506], [5.39, 4.861, 11.081]]}}, "structure_relaxed_by_dft": {"cubic_cell_side_angstrom": 11.349, "positions_angstrom": {"Al": [[0.457, 6.905, 5.883], [1.476, 9.335, 6.435], [5.481, 0.009, 2.699], [8.131, 2.731, 7.503], [4.725, 2.064, 1.177], [7.759, 0.716, 5.001], [3.905, 7.388, 10.564], [9.551, 9.185, 6.117], [5.502, 10.269, 11.164], [11.031, 6.042, 8.882], [4.116, 6.168, 2.027], [1.205, 4.257, 7.472], [1.541, 1.862, 2.415], [3.291, 3.439, 6.291]], "B": [[2.983, 3.707, 2.542], [5.073, 8.278, 6.563]], "O": [[7.882, 3.939, 6.311], [3.9, 4.617, 2.705], [9.592, 5.324, 9.491], [4.247, 10.437, 3.409], [4.539, 7.014, 6.573], [8.763, 7.666, 5.895], [5.633, 6.991, 2.091], [10.795, 3.434, 4.068], [7.06, 10.999, 3.379], [2.652, 7.006, 2.377], [4.84, 3.443, 7.075], [6.089, 1.238, 5.211], [0.421, 7.377, 9.653], [2.014, 0.604, 3.414], [9.457, 9.766, 10.87], [0.233, 1.726, 1.384], [8.866, 10.36, 4.873], [0.397, 8.048, 0.976], [0.459, 4.309, 9.074], [8.244, 1.03, 6.78], [5.409, 3.441, 0.424], [2.294, 2.647, 7.634], [0.61, 5.908, 4.454], [6.247, 8.524, 5.947], [3.749, 2.666, 4.794], [9.319, 2.99, 1.9], [7.07, 10.274, 0.515], [1.988, 7.594, 6.688], [6.415, 10.797, 7.612], [1.443, 3.778, 5.725], [10.769, 0.28, 9.412], [5.35, 8.297, 11.201], [4.945, 0.272, 0.92], [3.391, 7.152, 8.967], [1.998, 9.578, 2.41], [4.373, 9.269, 7.224], [8.477, 4.532, 3.819], [2.529, 8.171, 0.027], [9.081, 9.755, 2.167], [9.013, 9.958, 7.549], [3.84, 0.439, 7.598], [7.919, 7.871, 0.734], [8.721, 1.855, 4.172], [9.35, 0.902, 0.263], [10.372, 3.182, 10.914], [1.687, 3.651, 3.11], [6.596, 5.85, 11.259], [5.32, 1.787, 2.844], [6.823, 2.672, 8.645], [1.147, 10.322, 7.787], [2.775, 5.158, 7.257], [0.068, 5.798, 7.175], [6.059, 3.785, 4.351], [6.806, 6.099, 5.058], [2.243, 9.9, 5.046], [7.519, 8.345, 3.721], [11.224, 8.606, 5.926], [9.653, 2.879, 8.328], [4.084, 5.837, 0.161], [5.204, 4.659, 9.404], [8.16, 0.234, 9.384], [3.057, 2.586, 1.675], [4.255, 2.261, 9.398], [1.999, 0.801, 9.507], [4.787, 10.397, 9.622], [0.982, 9.892, 10.391]], "Si": [[2.651, 10.493, 3.629], [10.217, 3.821, 9.473], [8.416, 9.416, 0.717], [7.318, 4.573, 4.964], [9.287, 3.173, 3.5], [6.44, 7.249, 0.723], [10.169, 2.19, 0.801], [8.157, 9.801, 3.487], [9.462, 11.317, 10.305], [0.896, 8.361, 10.788], [4.873, 10.604, 8.025], [1.888, 8.19, 1.671], [5.295, 2.384, 4.429], [3.077, 1.531, 8.549], [7.339, 7.588, 5.167], [5.341, 3.243, 8.575], [0.742, 4.309, 4.364], [0.892, 10.995, 9.207], [7.972, 11.135, 7.843], [3.2, 6.719, 7.436], [5.367, 4.824, 10.987]]}}, "run_times": ["melt and quench on the learned potential PET-MAD-S 1.6 (with VASP's single points, to correct its pressure), 6 runs (103 atoms): 2,773 to 6,053 s each on 4 vCPUs (AMD EPYC, Intel Xeon).", "r²SCAN+rVV10 relaxation in VASP, 6 runs (103 atoms): 234 to 456 s each on 16 vCPUs (AMD EPYC, Intel Xeon).", "r²SCAN response to a field in VASP, 4 runs (103 atoms): 861 to 1,217 s each on 16 vCPUs (AMD EPYC).", "r²SCAN+rVV10 force constants in VASP, 4 runs (103 atoms): 351 to 691 s each on 16 vCPUs (AMD EPYC, Intel Xeon).", "r²SCAN+rVV10 elastic constants in VASP, 6 runs (103 atoms): 544 to 913 s each on 16 vCPUs (AMD EPYC).", "HSE06 levels in VASP, 4 runs (103 atoms): 91 to 144 s each on 16 vCPUs (AMD EPYC, Intel Xeon).", "r²SCAN optical spectrum in VASP, 4 runs (103 atoms): 426 to 821 s each on 16 vCPUs (AMD EPYC).", "r²SCAN response to a field in VASP (again, by damped steps, as the Born charges had missed their sum rule), 2 runs (103 atoms): 1,517 to 1,586 s each on 16 vCPUs (AMD EPYC)."]}